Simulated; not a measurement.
{"film": "amorphous Ga–Zn oxide (Ga:Zn = 2:1)", "defect": "none", "method": "Plane-wave PAW DFT in VASP 6.6.1, with the potentials In_d, Ga_d_GW, Zn, O and H, at 450 eV, in a periodic amorphous cell of about 72 metal atoms, made self-consistent at the one k-point (¼, ¼, ¼). Each run begins with a rough one in PBEsol, which in a charged cell gives a BRMIX warning, as it starts from neutral atoms. Every run is a single point at a structure that r²SCAN relaxed in our DFT code, in a cell that a learned potential had quenched. r²SCAN and LAK are meta-GGAs, and HSE06 is a screened hybrid. A quadrupole coupling, as NMR sees it, is C_Q = eQV_zz/h, where V_zz is the largest principal value in size of the electric field gradient at the nucleus, with the atoms at rest and no spin. η is that tensor's asymmetry, from 0 to 1, and near 1 the sign of C_Q means little. Q is 2.85783 for ²H, −25.58 for ¹⁷O, 772 for ¹¹⁵In, 107 for ⁷¹Ga and 122 for ⁶⁷Zn, in mb (Pyykkö, Mol. Phys. 116, 1328, 2018), the last good to 8%. The cores are frozen, so their polarisation is left out. Semicore r²SCAN frees the s and p shells under the metals' d shells, with their _sv_GW potentials at 520 eV. In, Ga and Zn count as bonded to O within 2.65, 2.35 and 2.5 Å, and to H within 2.45, 2.2 and 2.25, and H to O within 1.3.", "film's_making": "The film is modelled by 8 cubic, periodic and stoichiometric cells of 168 atoms, with no surface and no hydrogen of their own. A learned potential cooled each from a melt, at 10 K/ps from 1,900 to 700 K, at no pressure. r²SCAN relaxed the cells to zero pressure, though a cube keeps a shear stress of about 1 GPa, and aged them: it put a vacancy (neutral, and +2) or a proton at each O, or a hydride beside each metal atom, relaxed, undid that and relaxed again, and kept any form that was over 0.04 eV lower with no O–O or metal–metal bond. A wider search can still find lower ones. A sputtered or ALD film isn't made so, and its structure may differ.", "known_errors": "Against PySCF's r²SCAN with all electrons in 11 small molecules, the gradients at In, Ga and Zn were on average 10 to 12% too small with the usual potentials, and 2 to 4% with semicore ones, which free the next s and p shells. With either they were about 4% too small at O, and 3% too large at H. In four cells of amorphous InGaZnO₄, semicore potentials raised In's by 10%, Ga's by 9% and Zn's by 4%. No value here is corrected for that. In five defects' cells with the usual potentials, a cutoff of 600 eV or four k-points moved an element's in r²SCAN by under 1% on average. No larger cell was tried, and no second code has repeated a film.", "lab_check": "Against seven measured couplings of Zn, Ga and O in crystalline oxides and hydroxides, r²SCAN's median miss was 20%, which misses our bar of 15%, LAK's 20% and HSE06's 18%. r²SCAN's were 20 to 26% too small at three Ga, 43% at the one Zn, and up to 17% too large at three O. With semicore potentials, which we tried afterwards, its median miss was 18%. We found none at In or H, or in a film.", "series": "Quadrupole couplings: perfect cells of amorphous Ga–Zn oxide (Ga:Zn = 2:1)", "cell": {"name": "cell 3", "atoms": "Ga48 Zn24 O96", "side_Å": 12.69, "film's_density_g/cm³": 5.08}, "⁷¹Ga": {"columns": "the atom (and its neighbours), its shortest and longest bonds in Å, C_Q in MHz in r²SCAN, LAK, HSE06 and semicore r²SCAN, and η in r²SCAN", "rows": ["0 (4 O) 1.82 1.88 -14.6 -14.5 -15.0 -15.9 0.82", "1 (4 O) 1.82 1.86 10.9 10.8 11.3 12.0 0.52", "2 (4 O) 1.82 1.91 23.9 23.8 24.6 26.0 0.71", "3 (5 O) 1.86 2.10 17.4 17.8 18.0 18.3 0.53", "4 (4 O) 1.80 1.88 -17.3 -17.3 -18.2 -19.3 0.32", "5 (4 O) 1.80 1.89 -16.2 -16.3 -17.1 -17.9 0.83", "6 (4 O) 1.83 1.91 -15.1 -14.9 -15.8 -16.1 0.97", "7 (4 O) 1.80 1.85 10.7 10.6 11.0 11.5 0.14", "8 (4 O) 1.80 1.90 16.1 16.0 16.5 17.7 0.39", "9 (5 O) 1.82 2.03 -12.3 -12.5 -12.9 -13.7 0.73", "10 (4 O) 1.80 1.89 -15.8 -15.8 -16.5 -17.7 0.47", "11 (4 O) 1.81 1.87 14.3 14.4 14.8 16.3 0.19", "12 (4 O) 1.82 1.87 -11.3 -11.3 -11.8 -12.1 0.38", "13 (4 O) 1.79 1.99 20.4 20.7 21.4 22.1 0.90", "14 (4 O) 1.82 1.86 10.1 10.4 10.3 11.0 0.46", "15 (4 O) 1.81 1.87 -14.5 -14.6 -15.2 -15.8 0.31", "16 (4 O) 1.83 1.87 -16.1 -16.2 -16.8 -18.2 0.50", "17 (4 O) 1.82 1.88 -13.1 -13.1 -13.7 -14.0 0.65", "18 (4 O) 1.81 1.87 20.9 21.0 21.7 22.8 0.54", "19 (5 O) 1.82 2.10 15.5 15.7 16.2 17.0 0.90", "20 (4 O) 1.83 1.94 20.8 20.9 21.7 22.8 0.67", "21 (5 O) 1.88 2.03 -13.5 -13.7 -14.0 -14.9 0.92", "22 (4 O) 1.80 1.91 -19.8 -19.9 -20.8 -22.0 0.89", "23 (4 O) 1.79 1.89 -21.3 -21.2 -22.2 -23.6 0.94", "24 (5 O) 1.89 1.98 7.2 7.2 -7.4 8.0 0.95", "25 (4 O) 1.83 1.90 -12.3 -12.3 -12.7 -13.7 0.39", "26 (5 O) 1.89 2.03 -17.4 -17.6 -18.0 -19.1 0.54", "27 (4 O) 1.88 1.94 21.0 21.3 21.6 22.9 0.80", "28 (4 O) 1.81 1.86 -10.1 -10.1 -10.4 -10.6 0.37", "29 (4 O) 1.82 1.88 -13.0 -13.1 -13.8 -14.6 0.90", "30 (5 O) 1.85 2.07 19.3 19.4 19.9 20.8 0.37", "31 (5 O) 1.85 2.03 -15.4 -15.6 -16.1 -16.9 0.41", "32 (4 O) 1.81 1.85 5.6 5.7 6.0 6.4 0.93", "33 (4 O) 1.84 1.86 5.5 5.5 5.6 6.3 0.86", "34 (4 O) 1.81 1.94 15.9 16.0 16.5 17.2 0.56", "35 (5 O) 1.86 2.09 -11.0 -11.0 -11.3 -12.4 0.84", "36 (5 O) 1.82 2.22 -18.8 -19.1 -19.6 -20.0 0.82", "37 (4 O) 1.83 1.89 -10.4 -10.3 -10.7 -11.4 0.46", "38 (5 O) 1.83 2.08 -17.2 -17.4 -18.0 -18.6 0.23", "39 (4 O) 1.83 1.87 -10.3 -10.4 -10.7 -11.3 0.52", "40 (4 O) 1.82 1.96 18.1 18.1 18.8 19.8 0.81", "41 (4 O) 1.83 1.89 -12.9 -12.9 -13.3 -14.2 0.95", "42 (4 O) 1.82 1.88 18.8 18.8 19.6 20.2 0.71", "43 (4 O) 1.82 1.92 21.2 21.5 22.1 23.1 0.86", "44 (4 O) 1.82 1.90 -16.6 -16.5 -17.1 -18.5 0.81", "45 (4 O) 1.84 1.86 8.0 8.0 8.2 8.8 0.70", "46 (4 O) 1.79 1.89 -12.9 -12.9 -13.6 -13.9 0.73", "47 (4 O) 1.80 1.87 17.2 17.2 17.9 19.1 0.75"], "mean_size_of_C_Q_MHz": {"all": {"r²SCAN": 15.0, "LAK": 15.0, "HSE06": 15.6, "semicore r²SCAN": 16.4}, "the 37 with 4 O": {"r²SCAN": 14.9, "LAK": 15.0, "HSE06": 15.5, "semicore r²SCAN": 16.4}, "the 11 with 5 O": {"r²SCAN": 15.0, "LAK": 15.2, "HSE06": 15.6, "semicore r²SCAN": 16.3}}}, "⁶⁷Zn": {"columns": "the atom (and its neighbours), its shortest and longest bonds in Å, C_Q in MHz in r²SCAN, LAK, HSE06 and semicore r²SCAN, and η in r²SCAN", "rows": ["48 (5 O) 1.96 2.23 23.4 24.0 23.8 23.9 0.62", "49 (4 O) 1.91 1.97 18.3 18.7 18.7 18.6 0.77", "50 (4 O) 1.90 2.12 29.9 30.5 30.3 30.3 0.53", "51 (3 O) 1.90 1.94 48.9 49.9 49.4 51.6 0.34", "52 (4 O) 1.93 2.02 23.6 24.1 23.8 24.9 0.32", "53 (5 O) 1.95 2.36 -15.0 -15.3 -15.7 -15.6 0.31", "54 (4 O) 1.92 2.09 -15.1 -15.2 -15.7 -15.6 0.53", "55 (4 O) 1.85 2.06 -31.7 -31.7 -32.9 -32.1 0.70", "56 (4 O) 1.93 2.00 -11.8 -11.8 -12.1 -13.0 0.15", "57 (6 O) 1.97 2.37 12.0 12.3 12.3 12.3 0.50", "58 (4 O) 1.94 2.08 12.6 13.0 13.0 13.6 0.77", "59 (5 O) 1.97 2.23 -12.7 -13.1 -13.2 -13.0 0.23", "60 (5 O) 2.03 2.17 18.2 18.8 18.3 19.9 0.63", "61 (4 O) 1.86 2.10 -30.0 -30.2 -31.4 -31.4 0.65", "62 (4 O) 1.91 2.09 -24.7 -25.0 -25.7 -26.2 0.69", "63 (4 O) 1.89 2.02 18.0 18.2 18.3 18.7 0.77", "64 (5 O) 1.87 2.40 -27.0 -27.4 -28.5 -28.4 0.61", "65 (6 O) 1.98 2.47 19.4 19.9 19.7 19.6 0.62", "66 (4 O) 1.93 2.11 49.4 50.6 49.4 51.7 0.33", "67 (4 O) 1.94 2.03 -18.8 -19.0 -19.6 -19.9 0.54", "68 (4 O) 1.91 2.09 24.9 25.3 25.3 25.0 0.58", "69 (4 O) 1.90 2.06 19.3 19.5 -19.8 20.2 0.96", "70 (4 O) 1.93 2.31 33.8 34.6 34.4 35.1 0.62", "71 (4 O) 1.90 2.15 21.0 21.4 21.2 22.3 0.90"], "mean_size_of_C_Q_MHz": {"all": {"r²SCAN": 23.3, "LAK": 23.7, "HSE06": 23.9, "semicore r²SCAN": 24.3}, "the 16 with 4 O": {"r²SCAN": 23.9, "LAK": 24.3, "HSE06": 24.5, "semicore r²SCAN": 24.9}, "the 5 with 5 O": {"r²SCAN": 19.3, "LAK": 19.7, "HSE06": 19.9, "semicore r²SCAN": 20.2}}}, "¹⁷O": {"columns": "the atom (and its neighbours), its shortest and longest bonds in Å, C_Q in MHz in r²SCAN, LAK, HSE06 and semicore r²SCAN, and η in r²SCAN", "rows": ["72 (Ga2Zn) 1.83 1.94 5.29 4.99 5.43 5.30 0.74", "73 (Ga3) 1.84 1.86 5.63 5.33 5.80 5.65 0.08", "74 (Ga2Zn) 1.85 1.98 5.68 5.32 5.86 5.69 0.60", "75 (Ga3) 1.84 1.91 4.84 4.49 5.03 4.84 0.69", "76 (Ga2Zn) 1.83 1.98 5.86 5.58 5.98 5.87 0.35", "77 (Ga2Zn) 1.79 1.96 4.39 -4.09 4.58 4.40 0.99", "78 (Ga3Zn) 1.85 2.29 2.29 2.16 2.41 2.31 0.87", "79 (Ga2Zn) 1.85 2.05 -4.75 -4.55 -4.91 -4.77 0.91", "80 (Ga2Zn) 1.82 1.94 3.87 3.58 4.06 3.88 0.56", "81 (GaZn2) 1.80 1.97 5.71 5.30 5.89 5.72 0.41", "82 (Ga3) 1.87 1.88 5.17 4.75 5.42 5.19 0.16", "83 (Ga3Zn) 1.85 2.40 3.62 3.48 3.73 3.63 0.49", "84 (Zn3) 1.86 1.90 5.50 5.14 5.67 5.51 0.50", "85 (Ga3) 1.86 1.87 4.99 4.65 5.19 5.00 0.56", "86 (Ga3) 1.81 1.95 3.97 3.63 4.20 3.99 0.23", "87 (Ga2Zn) 1.80 2.12 3.38 3.12 3.55 3.40 0.71", "88 (Ga3) 1.82 1.92 5.63 5.23 5.81 5.65 0.33", "89 (Ga2Zn2) 1.86 2.16 2.94 2.83 3.04 2.95 0.83", "90 (Ga3) 1.94 1.99 3.37 3.26 3.44 3.37 0.28", "91 (Ga2Zn) 1.85 1.90 3.57 3.26 3.73 3.59 0.26", "92 (Ga2Zn) 1.82 2.00 5.92 5.61 6.07 5.93 0.40", "93 (Ga2Zn2) 1.85 2.15 -2.53 -2.40 -2.65 -2.54 0.57", "94 (Ga2Zn2) 1.88 2.13 -2.60 -2.49 -2.71 -2.62 0.18", "95 (Ga2Zn) 1.80 2.01 4.59 4.25 4.76 4.60 0.64", "96 (Ga2) 1.80 1.81 -6.52 -6.15 -6.78 -6.54 0.43", "97 (Ga2Zn) 1.84 1.95 5.14 4.86 5.28 5.15 0.03", "98 (Ga3Zn) 1.91 2.10 2.73 2.61 2.81 2.72 0.96", "99 (Ga2Zn) 1.82 2.09 5.14 4.75 5.35 5.16 0.59", "100 (Ga2Zn) 1.83 1.95 5.45 5.08 5.63 5.46 0.65", "101 (Ga3) 1.85 1.97 5.34 5.09 5.45 5.36 0.34", "102 (Ga2Zn2) 1.85 2.36 -4.22 -3.95 -4.41 -4.23 0.62", "103 (Ga2Zn) 1.83 2.13 -4.77 -4.50 -4.99 -4.80 0.90", "104 (Ga3) 1.86 1.91 5.23 4.97 5.37 5.25 0.39", "105 (GaZn2) 1.82 1.94 4.14 3.82 4.30 4.14 0.85", "106 (Ga3) 1.88 1.88 5.81 5.44 6.01 5.84 0.30", "107 (Ga2Zn) 1.82 2.20 4.43 4.21 4.59 4.45 0.84", "108 (Ga3) 1.85 2.08 5.63 5.46 5.72 5.65 0.49", "109 (Ga2Zn) 1.82 1.98 -4.18 -4.00 -4.30 -4.19 0.95", "110 (Ga3) 1.84 1.89 5.49 5.11 5.70 5.51 0.19", "111 (Ga2Zn2) 1.88 2.13 2.91 2.74 3.02 2.92 0.57", "112 (Ga3Zn) 1.90 2.24 3.68 3.49 3.82 3.69 0.27", "113 (GaZn3) 1.88 2.47 3.34 3.12 3.46 3.34 0.76", "114 (Ga2Zn) 1.88 2.03 5.65 5.45 5.75 5.67 0.09", "115 (Ga3) 1.85 1.97 4.33 4.14 4.43 4.34 0.05", "116 (Ga2) 1.79 1.83 -5.60 -5.31 -5.80 -5.62 0.61", "117 (Ga2Zn) 1.82 1.94 5.80 5.43 5.97 5.81 0.34", "118 (Ga2Zn2) 1.85 2.23 -3.97 -3.77 -4.09 -3.98 0.40", "119 (Ga2Zn) 1.82 1.96 5.89 5.62 6.03 5.90 0.45", "120 (Ga2Zn) 1.81 1.96 4.87 4.49 5.04 4.88 0.36", "121 (Ga3) 1.84 2.22 5.73 5.36 5.90 5.75 0.73", "122 (GaZn2) 1.79 2.00 -4.50 -4.24 -4.68 -4.51 0.94", "123 (Ga2Zn) 1.82 2.11 5.64 5.27 5.83 5.65 0.49", "124 (GaZn2) 1.80 1.93 5.53 5.15 5.71 5.54 0.48", "125 (Ga2Zn) 1.82 2.03 -5.14 4.83 -5.35 -5.16 1.00", "126 (Ga3) 1.82 1.96 3.56 3.21 3.77 3.58 0.18", "127 (Ga3) 1.82 1.99 5.49 5.07 5.72 5.50 0.62", "128 (GaZn3) 1.91 2.23 3.05 2.81 3.18 3.05 0.72", "129 (GaZn3) 1.89 2.12 -1.54 -1.47 -1.62 -1.56 0.77", "130 (GaZn3) 1.89 2.06 -1.59 -1.52 -1.65 -1.58 0.72", "131 (Ga2Zn2) 1.86 2.24 3.40 3.23 3.58 3.42 0.05", "132 (Ga2Zn) 1.81 2.02 5.13 4.71 5.35 5.14 0.21", "133 (Ga2Zn) 1.82 2.03 5.72 5.41 5.86 5.72 0.02", "134 (Ga2Zn) 1.84 1.94 6.14 5.80 6.31 6.16 0.11", "135 (Ga2Zn) 1.85 1.90 5.74 5.30 5.98 5.76 0.15", "136 (GaZn2) 1.86 1.93 4.13 3.74 4.34 4.14 0.84", "137 (GaZn2) 1.86 2.00 4.41 4.26 4.47 4.40 0.52", "138 (Ga2Zn) 1.80 2.00 5.96 5.60 6.11 5.97 0.16", "139 (Ga2Zn) 1.82 1.98 5.33 4.90 5.55 5.34 0.21", "140 (Ga2Zn) 1.82 2.08 4.57 4.33 4.71 4.58 0.35", "141 (GaZn3) 1.87 2.10 -3.78 -3.54 -3.91 -3.79 0.62", "142 (Ga2Zn) 1.82 1.95 4.90 4.57 5.08 4.91 0.48", "143 (Ga2Zn2) 1.81 2.31 3.86 3.73 3.95 3.86 0.50", "144 (Ga2Zn2) 1.83 2.22 2.71 -2.60 -2.83 -2.72 1.00", "145 (Ga2Zn) 1.86 1.97 -4.73 -4.54 -4.87 -4.75 0.78", "146 (Ga3) 1.82 2.03 3.75 3.47 3.91 3.76 0.96", "147 (Ga2Zn) 1.82 2.02 4.06 3.74 4.25 4.08 0.69", "148 (GaZn3) 1.93 2.02 -2.67 -2.64 -2.74 -2.68 0.80", "149 (Ga2Zn) 1.85 1.94 5.66 5.38 5.80 5.67 0.13", "150 (GaZn2) 1.82 1.98 4.82 4.47 4.98 4.81 0.55", "151 (Ga2Zn) 1.80 1.99 5.76 5.33 5.98 5.78 0.61", "152 (Ga2Zn) 1.83 1.91 6.69 6.38 6.83 6.70 0.39", "153 (Ga2Zn) 1.81 2.01 5.57 5.27 5.73 5.57 0.38", "154 (Ga3) 1.89 1.92 5.94 5.64 6.09 5.96 0.29", "155 (Ga2Zn) 1.80 1.99 -5.00 -4.72 -5.16 -5.01 0.86", "156 (Ga2Zn) 1.84 2.05 6.39 5.97 6.56 6.40 0.48", "157 (Ga2Zn) 1.85 1.98 3.71 3.51 3.81 3.72 0.33", "158 (Ga3) 1.86 1.94 6.40 6.07 6.59 6.42 0.21", "159 (Ga2Zn) 1.86 2.09 4.88 4.66 5.00 4.89 0.41", "160 (Ga2Zn) 1.83 1.94 6.07 5.68 6.25 6.08 0.87", "161 (Ga3Zn) 1.84 2.37 5.02 4.75 5.18 5.04 0.54", "162 (Ga2Zn) 1.81 2.09 5.85 5.43 6.05 5.86 0.40", "163 (Ga3) 1.84 1.98 -4.12 -3.87 -4.29 -4.14 0.96", "164 (Ga2Zn2) 1.86 2.07 -2.52 -2.42 -2.64 -2.53 0.77", "165 (Ga2Zn) 1.85 2.00 5.23 4.93 5.37 5.23 0.68", "166 (Ga2Zn) 1.81 2.08 3.28 3.08 3.40 3.29 0.72", "167 (Ga3) 1.84 1.89 5.85 5.42 6.09 5.88 0.11"], "mean_size_of_C_Q_MHz": {"all": {"r²SCAN": 4.67, "LAK": 4.39, "HSE06": 4.82, "semicore r²SCAN": 4.68}, "the 73 with 3 metals": {"r²SCAN": 5.08, "LAK": 4.77, "HSE06": 5.25, "semicore r²SCAN": 5.09}, "the 21 with 4 metals": {"r²SCAN": 3.09, "LAK": 2.94, "HSE06": 3.21, "semicore r²SCAN": 3.1}}}, "run_times": ["r²SCAN ground state, with core levels and field gradients, in VASP (168 atoms): 660 s on 16 vCPUs (Intel Xeon).", "LAK ground state, with core levels and field gradients, in VASP (168 atoms): 624 s on 16 vCPUs (AMD EPYC).", "HSE06 ground state, with core levels and field gradients, in VASP (168 atoms): 3,121 s on 16 vCPUs (AMD EPYC).", "semicore r²SCAN ground state, with core levels and field gradients, in VASP (168 atoms): 3,184 s on 16 vCPUs (AMD EPYC)."]}